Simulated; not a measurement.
{"formula": "FeRh2Se4", "space_group": "C2/m", "property": "surface energy and work function", "of": {"face": "(1 0 0)", "termination": "half a plane of Fe, with 2 Se at 1.47 Å beneath it as cut"}, "method": {"name": "r²SCAN on a slab", "program": "dft", "known_error": "In our r²SCAN tests on four faces of Fe and Ni, work functions were 0.25 to 1.0 eV too low, and Fe's mean surface energy matched measurement; other magnets' are untested."}, "notes": ["The slab was started in the crystal's magnetic order, and no other was tried at the face.", "The surface stress is rough: in our test on one face of a metal, it went from 0.8 to 1.9 N/m with the mesh and the thickness.", "The moments are sizes, for each element's outermost atoms, however deep those lie. Each is within a sphere whose radius is about 0.4 of its atom's shortest bond, so a change in that bond at the face changes the value by that alone.", "The cut leaves half of one plane on each side, and a face that ends in a whole plane can have very different values.", "The cut breaks 12.5 Fe–Se (2.56 to 2.61 Å) and 4.2 Fe–Rh (2.84 Å) bonds per nm², for the two new faces together.", "The slab is bare and stoichiometric. A learned potential (PET-OMat) chose its cut and starting positions, from which r²SCAN relaxed it. A reconstruction may have been missed, and no other thickness was tried.", "The remaining notes are on the crystal's structure and ground state.", "A non-collinear magnetic order, of which none was calculated, may be lower.", "r²SCAN's large moments can open a gap in a chalcogenide or pnictide of Fe, Co or Ni that is really a metal, as FeSe is, though a real gap may also be over twice as wide.", "r²SCAN can choose the wrong magnetic order, or give one to a crystal that really has none."], "values": {"surface_energy_J_per_m2": 0.54, "work_function_eV": 4.05, "tensile_surface_stress_averaged_over_directions_N_per_m": 0.3, "outer_atoms_move_out_from_slab_middle_A": {"Fe": -0.39}, "moment_within_spheres_of_topmost_atoms_μB": {"Fe": 3.18}, "their_moment_within_spheres_in_the_crystal_μB": {"Fe": 3.25}}, "structure": {"cell": {"a": 12.927, "b": 3.718, "c": 6.471, "beta": 120.75}, "sites": [["Fe", "2a", 0, 0, 0], ["Rh", "4i", 0.2559, 0, 0.2649], ["Se", "4i", 0.1328, 0, 0.4598], ["Se", "4i", 0.3676, 0, 0.0354]], "relaxed_in": "r²SCAN", "starting_structure": "a calculated one from the Materials Project", "slab": {"atoms": 28, "thickness_A": 11.1, "surface_cell": {"a": 7.44, "b": 7.46, "gamma": 60.1}}}, "ground_state": {"method": "r²SCAN", "program": "dft", "energy_above_hull_meV_per_atom": 41, "magnetic_order": "antiferromagnetic"}, "notes_on_the_results": {"notes": ["The slab has a gap of 0.11 eV, at whose middle the Fermi level is taken."]}, "run_times": {"this_property": ["The learned potential PET-OMat, first guess at the structure, which DFT may not use (14 atoms): 12 s on 4 vCPUs (AMD EPYC).", "The learned potential PET-OMat, screening and relaxations of candidate slabs, 3 runs (at most 96 atoms): from 39 s (1 face) to 6.9 min (16 faces) on 16 vCPUs (AMD EPYC), summing to 9.3 min.", "r²SCAN relaxation in a fixed cell, 3 runs (28 atoms, spin-polarised, cell with vacuum): from 72 s (25 k-points, 5 steps) to 4.3 min (30 k-points, 16 steps) on 16 vCPUs (AMD EPYC), summing to 6.8 min.", "r²SCAN single point, 6 runs (spin-polarised): from 60 s (14 atoms, 900 k-points) to 1.9 min (28 atoms, 384 k-points) on 16 vCPUs (AMD EPYC), summing to 8.6 min.", "r²SCAN single point with band energies (28 atoms, 64 k-points, bands at 13 k-points, spin-polarised, cell with vacuum): 1.8 min on 16 vCPUs (AMD EPYC).", "Together these used 7.1 vCPU-hours.", "These runs were for 3 cuts of its faces together."]}}